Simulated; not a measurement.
{"material": "WSi₂ on CdS(10-10)", "family": "semiconductors under one contact", "design": {"semiconductor": "CdS", "face": "(10-10)", "contact": "WSi2"}, "name": "WSi₂ on CdS(10-10)", "semiconductor": "CdS", "semiconductor_face": "(10-10)", "contact": "WSi2", "contact_structure": "MoSi₂ type", "contact_space_group": "I4/mmm", "spin": "none, so any magnetic order is left out", "terminating_element": null, "segregated_element": null, "method": "Periodic cells of alternating semiconductor and contact, each with two interfaces and its own orientation of the contact, which takes the strain. The learned potential PET-MAD chose each cell's endings and arrangement. Our DFT code then relaxed all but the semiconductor's middle in r²SCAN (PAW, 480 eV). A barrier joins r²SCAN's Fermi level to the bulk's HSE06 band edges through the electrostatic potential in that middle, with spin–orbit coupling in the valence edge. It and the interface energy are means of the cell's two interfaces. The interface energy is against the bulk semiconductor and the strained contact, whose strain energy is the learned potential's, at the chemical potentials given, which are in the middle of any range that is left free, and against the pure element for any added atoms. That with no reservoir has each cell at the potentials that favour it least, of those that the two crystals allow. A relaxation has settled once its forces are under 0.12 eV/Å and the next step promises under 0.03 eV, or once they are under 0.35 eV/Å and two steps have gained under 0.03 eV.", "check_against_measurements": {"summary": "The calculated electron barriers were compared with 84 published values, for cleanly laid metals and a few silicides on 16 semiconductors, and their difference between two semiconductors under one contact was 0.42 eV off (root mean square), or 0.38 eV without two partly finished cases. Diamond, SiC, GaN and ZnO were then set aside, as their barriers had been 0.6 to 1.2 eV off in separate checks of changing the contact, and on the other eleven it was 0.30 eV off, against 0.58 eV for predicting none, with barriers that were 0.16 eV too low on average, and nearly 0.4 eV on ZnS, ZnTe and CdTe. The difference between two contacts on one III–V crystal was worse than predicting none, and so was that between two nitrides or other such compounds on Si or Ge. On Ge, counting a later comparison, six of the seven contacts that were calculated under 0.35 eV measure 0.49 to 0.60. The ordered alloys, InAs, GaSb, AlSb, AlP, BP, BAs, BeTe, CdSe, the polar faces of CdS, compound contacts on any of these but Si and Ge, hole barriers, interface energies and the effect of changing the face are unchecked.", "properties": {"electron barrier": {"bar": "missed, with an error in a change of 0.42 eV, against a bar of 0.40 and 1.50 for predicting no change, once two partly finished cases are counted", "least_change_taken_as_resolved": "0.45 eV"}}, "failed": {"a barrier's change between two contacts on one III–V crystal": "an error in a change of 0.22 eV, against a bar of 0.40 and 0.17 for predicting no change", "a barrier's change between two nitrides or other such compounds on Si or Ge": "an error in a change of 0.36 eV, against a bar of 0.40 and 0.26 for predicting no change"}}, "notes": ["every interface is clean and at 0 K; the search lets the outer 3 to 4 Å of each crystal mix, which for a reactive metal can take up most or all of the contact, as that may be only 11 Å thick", "the search is short and can miss the lowest arrangement, and the barriers have no image lowering or band bending", "the k-mesh is shifted to leave out the zone's centre, so states at a band's very edge aren't sampled; a negative barrier means that the Fermi level lies in the band, and its size is rough", "VASP supplied the band edges' small steps from the k-mesh to the true extrema, and the spin–orbit shift"], "caution": "Some of these results are doubtful; see the notes after them.", "electron_barrier_eV": 0.2, "hole_barrier_eV": 1.96, "hse06_band_gap_eV": 2.16, "interface_energy_J_per_m2": 1.65, "interface_energy_with_no_reservoir_J_per_m2": 2.01, "values_are": "means over the cells", "cells_without_a_result": 0, "barrier_standard_error_eV": 0.14, "barrier_standard_error_is": "from these cells' scatter", "chemical_potentials_against_the_elements_eV": {"Cd": -0.81, "S": -0.81, "W": -0.47, "Si": -0.23}, "cells": [{"contact_face": "(101)", "contact_strains_percent": [5.5, -1.2], "area_angstrom2": 56.5, "formula": "Cd31S34Si40W20", "electron_barrier_eV": 0.3, "hole_barrier_eV": 1.86, "interface_energy_J_per_m2": 1.31, "rough_electron_barriers_at_the_semiconductors_upper_and_lower_faces_from_the_field_in_its_middle_eV": [0.11, 0.5], "k_mesh": [4, 4, 1], "largest_force_eV_per_angstrom": 0.084, "relaxation_settled": true, "thickest_mixed_layer_angstrom": 0.0, "contact_atoms": 60, "contact_atoms_over_3.6_angstrom_from_the_semiconductors": 44, "structure_from_the_learned_potential": {"lattice_angstrom": [[0.0, 6.778, 0.0], [-8.341, 0.0, 0.0], [-2.339, -0.324, 44.207]], "species": ["Si", "Si", "Si", "Si", "Si", "Si", "Si", "Si", "W", "W", "W", "W", "Si", "Si", "Si", "Si", "S", "S", "S", "Cd", "Cd", "S", "Cd", "S", "S", "S", "Cd", "Cd", "Cd", "S", "Cd", "S", "Cd", "S", "Cd", "S", "Cd", "S", "Cd", "S", "Cd", "S", "Cd", "S", "Cd", "S", "Cd", "S", "Cd", "S", "Cd", "S", "Cd", "S", "Cd", "S", "Cd", "S", "Cd", "S", "Cd", "S", "Cd", "S", "S", "S", "Cd", "Cd", "Cd", "Cd", "S", "S", "S", "S", "Cd", "Cd", "Cd", "Cd", "S", "S", "S", "Si", "Si", "Si", "Si", "W", "W", "W", "W", "Si", "Si", "Si", "Si", "Si", "Si", "Si", "Si", "W", "W", "W", "W", "Si", "Si", "Si", "Si", "Si", "Si", "Si", "Si", "W", "W", "W", "W", "Si", "Si", "Si", "Si", "Si", "Si", "Si", "Si", "W", "W", "W", "W"], "cartesian_positions_angstrom": [[-0.573, 2.444, -18.147], [-0.57, 5.834, -18.144], [-4.758, 4.142, -18.132], [-4.74, 0.748, -18.128], [-6.527, 2.438, -17.153], [-2.37, 4.143, -17.15], [-2.363, 0.74, -17.148], [-6.535, 5.84, -17.138], [0.041, 4.133, -16.299], [0.037, 0.754, -16.257], [-4.141, 2.452, -16.224], [-4.142, 5.824, -16.214], [-5.873, 4.134, -15.379], [-1.608, 2.442, -15.363], [-5.81, 0.746, -15.354], [-1.565, 5.825, -15.33], [-3.154, 2.422, -13.979], [-3.145, 5.832, -13.972], [-7.395, 0.879, -13.878], [-7.895, 3.691, -13.59], [-8.166, 6.691, -11.406], [-4.386, 4.108, -11.413], [-4.045, 6.541, -11.264], [-0.054, 4.175, -11.245], [-1.961, 0.807, -10.332], [-6.136, 0.809, -10.224], [-2.318, 3.358, -10.289], [-6.269, 3.371, -10.014], [-2.055, -0.025, -7.88], [-2.114, 4.194, -7.868], [-6.234, -0.012, -7.798], [-6.294, 4.22, -7.664], [-8.424, 3.366, -6.59], [-8.344, 0.814, -6.639], [-4.154, 3.373, -6.595], [-4.124, 0.816, -6.646], [-4.17, 0.003, -4.214], [-4.17, 4.226, -4.214], [-8.341, 0.003, -4.214], [-8.341, 4.226, -4.214], [-6.256, 3.392, -3.01], [-6.256, 0.837, -3.01], [-2.085, 3.392, -3.01], [-2.085, 0.837, -3.01], [-2.085, 0.003, -0.602], [-2.085, 4.226, -0.602], [-6.256, 0.003, -0.602], [-6.256, 4.226, -0.602], [-4.17, 3.392, 0.602], [-4.17, 0.837, 0.602], [-8.341, 3.392, 0.602], [-8.341, 0.837, 0.602], [-8.341, 0.003, 3.01], [-8.341, 4.226, 3.01], [-4.17, 0.003, 3.01], [-4.17, 4.226, 3.01], [-2.085, 3.392, 4.214], [-2.085, 0.837, 4.214], [-6.256, 3.392, 4.214], [-6.256, 0.837, 4.214], [-6.179, -0.09, 6.532], [-6.286, 4.153, 6.686], [-2.083, -0.034, 6.58], [-2.124, 4.187, 6.672], [-8.274, 0.818, 7.631], [-4.163, 0.786, 7.784], [-4.192, 3.334, 7.877], [-0.061, 3.348, 7.887], [-8.165, 6.643, 9.916], [-4.078, 6.675, 10.155], [-4.304, 4.156, 10.355], [-0.15, 4.172, 10.357], [-1.926, 0.978, 10.838], [-6.191, 0.723, 11.308], [-6.411, 3.246, 11.459], [-2.278, 3.433, 11.684], [-1.079, 0.347, 13.07], [-6.334, 0.015, 13.676], [-6.903, 3.983, 13.961], [-2.767, 5.371, 14.006], [-2.799, 2.152, 14.043], [-0.06, 0.421, 15.419], [-0.121, 3.819, 15.473], [-4.363, 2.11, 15.473], [-4.313, 5.524, 15.475], [-1.787, 2.121, 16.323], [-1.79, 5.506, 16.33], [-5.966, 3.829, 16.335], [-5.957, 0.422, 16.388], [-7.732, 2.121, 17.217], [-3.562, 3.811, 17.234], [-7.744, 5.514, 17.235], [-3.554, 0.431, 17.243], [-1.183, 0.432, 18.217], [-1.188, 3.817, 18.218], [-5.361, 2.131, 18.231], [-5.358, 5.509, 18.232], [-2.952, 2.124, 19.227], [-7.121, 3.816, 19.226], [-2.954, 5.507, 19.226], [-7.134, 0.427, 19.24], [-0.553, 2.122, 20.192], [-4.724, 3.816, 20.193], [-0.555, 5.51, 20.192], [-4.725, 0.427, 20.192], [-6.533, 2.122, 21.162], [-2.362, 3.817, 21.16], [-6.533, 5.513, 21.162], [-2.362, 0.428, 21.16], [-4.137, 2.12, 22.145], [-8.304, 3.815, 22.14], [-4.138, 5.51, 22.146], [-8.308, 0.426, 22.149], [-1.74, 2.121, 23.129], [-5.91, 3.814, 23.133], [-1.74, 5.509, 23.128], [-5.91, 0.426, 23.135], [-7.718, 2.122, 24.1], [-3.548, 3.816, 24.1], [-7.719, 5.51, 24.1], [-3.548, 0.427, 24.103], [-5.32, 2.118, 25.068], [-1.144, 3.815, 25.036], [-5.322, 5.508, 25.07], [-1.147, 0.425, 25.064]]}, "structure_relaxed_in_r2scan": {"lattice_angstrom": [[0.0, 6.778, 0.0], [-8.341, 0.0, 0.0], [-2.3, -0.33, 44.198]], "species": ["Si", "Si", "Si", "Si", "Si", "Si", "Si", "Si", "W", "W", "W", "W", "Si", "Si", "Si", "Si", "S", "S", "S", "Cd", "Cd", "S", "Cd", "S", "S", "S", "Cd", "Cd", "Cd", "S", "Cd", "S", "Cd", "S", "Cd", "S", "Cd", "S", "Cd", "S", "Cd", "S", "Cd", "S", "Cd", "S", "Cd", "S", "Cd", "S", "Cd", "S", "Cd", "S", "Cd", "S", "Cd", "S", "Cd", "S", "Cd", "S", "Cd", "S", "S", "S", "Cd", "Cd", "Cd", "Cd", "S", "S", "S", "S", "Cd", "Cd", "Cd", "Cd", "S", "S", "S", "Si", "Si", "Si", "Si", "W", "W", "W", "W", "Si", "Si", "Si", "Si", "Si", "Si", "Si", "Si", "W", "W", "W", "W", "Si", "Si", "Si", "Si", "Si", "Si", "Si", "Si", "W", "W", "W", "W", "Si", "Si", "Si", "Si", "Si", "Si", "Si", "Si", "W", "W", "W", "W"], "cartesian_positions_angstrom": [[-0.592, 2.444, -18.131], [-0.59, 5.848, -18.129], [-4.756, 4.148, -18.134], [-4.752, 0.756, -18.126], [-6.536, 2.426, -17.152], [-2.365, 4.149, -17.119], [-2.368, 0.75, -17.138], [-6.542, 5.863, -17.143], [0.063, 4.14, -16.3], [0.041, 0.76, -16.261], [-4.119, 2.452, -16.223], [-4.126, 5.837, -16.22], [-5.847, 4.143, -15.449], [-1.609, 2.442, -15.347], [-5.791, 0.755, -15.328], [-1.576, 5.845, -15.329], [-3.136, 2.415, -13.945], [-3.129, 5.832, -13.943], [-7.355, 0.861, -13.838], [-7.843, 3.651, -13.582], [-8.17, 6.704, -11.406], [-4.409, 4.128, -11.406], [-4.04, 6.563, -11.291], [-0.056, 4.185, -11.249], [-1.964, 0.818, -10.317], [-6.133, 0.816, -10.212], [-2.32, 3.364, -10.327], [-6.288, 3.37, -10.015], [-2.056, -0.026, -7.886], [-2.118, 4.198, -7.874], [-6.232, -0.008, -7.804], [-6.298, 4.228, -7.656], [-8.43, 3.365, -6.608], [-8.344, 0.817, -6.629], [-4.153, 3.373, -6.612], [-4.123, 0.819, -6.633], [-4.17, 0.003, -4.214], [-4.17, 4.226, -4.214], [-8.341, 0.003, -4.214], [-8.341, 4.226, -4.214], [-6.256, 3.392, -3.01], [-6.256, 0.837, -3.01], [-2.085, 3.392, -3.01], [-2.085, 0.837, -3.01], [-2.085, 0.003, -0.602], [-2.085, 4.226, -0.602], [-6.256, 0.003, -0.602], [-6.256, 4.226, -0.602], [-4.17, 3.392, 0.602], [-4.17, 0.837, 0.602], [-8.341, 3.392, 0.602], [-8.341, 0.837, 0.602], [-8.341, 0.003, 3.01], [-8.341, 4.226, 3.01], [-4.17, 0.003, 3.01], [-4.17, 4.226, 3.01], [-2.085, 3.392, 4.214], [-2.085, 0.837, 4.214], [-6.256, 3.392, 4.214], [-6.256, 0.837, 4.214], [-6.183, -0.094, 6.548], [-6.29, 4.153, 6.679], [-2.083, -0.035, 6.6], [-2.128, 4.188, 6.662], [-8.272, 0.821, 7.63], [-4.168, 0.786, 7.774], [-4.195, 3.33, 7.899], [-0.067, 3.351, 7.908], [-8.17, 6.668, 9.947], [-4.066, 6.688, 10.176], [-4.328, 4.172, 10.346], [-0.187, 4.197, 10.353], [-1.933, 1.032, 10.803], [-6.18, 0.754, 11.29], [-6.446, 3.276, 11.458], [-2.322, 3.468, 11.741], [-1.053, 0.36, 13.033], [-6.384, 0.117, 13.688], [-6.964, 3.969, 13.954], [-2.808, 5.385, 13.971], [-2.849, 2.129, 14.023], [-0.102, 0.421, 15.396], [-0.16, 3.815, 15.456], [-4.385, 2.109, 15.468], [-4.341, 5.522, 15.449], [-1.821, 2.124, 16.345], [-1.828, 5.495, 16.345], [-5.992, 3.824, 16.351], [-5.98, 0.415, 16.409], [-7.747, 2.118, 17.224], [-3.578, 3.809, 17.223], [-7.756, 5.51, 17.232], [-3.57, 0.427, 17.224], [-1.189, 0.426, 18.21], [-1.19, 3.815, 18.224], [-5.361, 2.131, 18.233], [-5.356, 5.495, 18.235], [-2.946, 2.126, 19.238], [-7.12, 3.816, 19.238], [-2.947, 5.509, 19.237], [-7.13, 0.427, 19.247], [-0.544, 2.122, 20.186], [-4.715, 3.815, 20.192], [-0.544, 5.51, 20.189], [-4.718, 0.427, 20.19], [-6.523, 2.125, 21.158], [-2.349, 3.817, 21.155], [-6.521, 5.506, 21.158], [-2.352, 0.427, 21.155], [-4.124, 2.121, 22.149], [-8.294, 3.816, 22.146], [-4.125, 5.511, 22.149], [-8.292, 0.427, 22.145], [-1.728, 2.124, 23.135], [-5.896, 3.815, 23.135], [-1.726, 5.509, 23.135], [-5.898, 0.428, 23.139], [-7.705, 2.12, 24.101], [-3.529, 3.817, 24.1], [-7.705, 5.513, 24.102], [-3.531, 0.428, 24.099], [-5.302, 2.123, 25.063], [-1.124, 3.817, 25.047], [-5.303, 5.512, 25.063], [-1.123, 0.428, 25.055]]}}, {"contact_face": "(001)", "contact_strains_percent": [5.5, -2.6], "area_angstrom2": 84.8, "formula": "Cd42S44Si63W32", "electron_barrier_eV": 0.2, "hole_barrier_eV": 1.96, "interface_energy_J_per_m2": 1.9, "rough_electron_barriers_at_the_semiconductors_upper_and_lower_faces_from_the_field_in_its_middle_eV": [0.3, 0.1], "k_mesh": [4, 2, 1], "largest_force_eV_per_angstrom": 0.049, "relaxation_settled": true, "thickest_mixed_layer_angstrom": 0.1, "contact_atoms": 95, "contact_atoms_over_3.6_angstrom_from_the_semiconductors": 73, "structure_from_the_learned_potential": {"lattice_angstrom": [[0.0, 6.778, 0.0], [-12.511, 0.0, 0.0], [-1.558, 1.656, 41.851]], "species": ["Si", "Si", "Si", "Si", "Si", "Si", "Si", "Si", "W", "W", "W", "W", "W", "W", "W", "W", "Si", "Si", "Si", "Si", "Si", "Si", "Si", "S", "S", "S", "Cd", "Cd", "S", "Cd", "Cd", "S", "Cd", "Cd", "S", "S", "S", "Cd", "S", "S", "Cd", "Cd", "Cd", "S", "Cd", "S", "Cd", "S", "Cd", "S", "Cd", "S", "Cd", "S", "Cd", "S", "Cd", "S", "Cd", "S", "Cd", "S", "Cd", "S", "Cd", "S", "Cd", "S", "Cd", "S", "Cd", "S", "Cd", "S", "Cd", "S", "Cd", "S", "Cd", "S", "Cd", "S", "Cd", "S", "Cd", "S", "Cd", "S", "Cd", "S", "Cd", "Cd", "S", "S", "Cd", "S", "S", "S", "Cd", "Cd", "S", "Cd", "Cd", "Cd", "Cd", "S", "S", "S", "Si", "S", "Si", "Si", "Si", "Si", "Si", "Si", "Si", "W", "W", "W", "W", "W", "W", "W", "W", "Si", "Si", "Si", "Si", "Si", "Si", "Si", "Si", "Si", "Si", "Si", "Si", "Si", "Si", "Si", "Si", "W", "W", "W", "W", "W", "W", "W", "W", "Si", "Si", "Si", "Si", "Si", "Si", "Si", "Si", "Si", "Si", "Si", "Si", "Si", "Si", "Si", "Si", "W", "W", "W", "W", "W", "W", "W", "W", "Si", "Si", "Si", "Si", "Si", "Si", "Si", "Si"], "cartesian_positions_angstrom": [[-10.42, 4.304, -16.361], [-7.294, 0.916, -16.344], [-1.036, 0.917, -16.343], [-1.033, 4.298, -16.351], [-7.3, 4.298, -16.352], [-4.166, 4.289, -16.321], [-4.166, 0.896, -16.294], [-10.421, 0.868, -16.241], [-8.84, 2.62, -15.141], [-12.006, 2.621, -15.14], [-12.039, 5.969, -15.131], [-8.808, 5.968, -15.134], [-2.608, 5.952, -15.066], [-5.733, 5.953, -15.066], [-2.597, 2.611, -15.058], [-5.74, 2.611, -15.058], [-10.425, 4.599, -13.853], [-7.317, 0.925, -13.835], [-1.016, 0.923, -13.836], [-7.351, 4.258, -13.775], [-0.988, 4.258, -13.774], [-4.168, 4.26, -13.74], [-4.162, 0.919, -13.737], [-10.421, 2.529, -13.28], [-8.03, 4.329, -11.563], [-0.313, 4.325, -11.56], [-8.27, 0.162, -11.53], [-0.072, 0.156, -11.528], [-4.171, 4.368, -11.455], [-4.17, 0.21, -11.266], [-10.431, 3.37, -10.505], [-10.427, 0.801, -10.324], [-2.183, 3.39, -10.136], [-6.163, 3.393, -10.137], [-6.282, 0.883, -10.06], [-2.059, 0.882, -10.058], [-10.427, 4.195, -8.058], [-10.427, 6.765, -7.894], [-6.261, 4.251, -7.772], [-2.08, 4.249, -7.77], [-6.283, 6.801, -7.69], [-2.062, 6.798, -7.688], [-8.399, 3.416, -6.639], [-8.411, 0.854, -6.609], [-4.172, 3.405, -6.589], [-4.172, 0.86, -6.582], [-12.454, 3.415, -6.637], [-12.444, 0.853, -6.609], [-4.17, 0.003, -4.214], [-4.17, 4.226, -4.214], [-12.511, 0.003, -4.214], [-12.511, 4.226, -4.214], [-8.341, 0.003, -4.214], [-8.341, 4.226, -4.214], [-6.256, 3.392, -3.01], [-6.256, 0.837, -3.01], [-2.085, 3.392, -3.01], [-2.085, 0.837, -3.01], [-10.426, 3.392, -3.01], [-10.426, 0.837, -3.01], [-2.085, 0.003, -0.602], [-2.085, 4.226, -0.602], [-10.426, 0.003, -0.602], [-10.426, 4.226, -0.602], [-6.256, 0.003, -0.602], [-6.256, 4.226, -0.602], [-4.17, 3.392, 0.602], [-4.17, 0.837, 0.602], [-12.511, 3.392, 0.602], [-12.511, 0.837, 0.602], [-8.341, 3.392, 0.602], [-8.341, 0.837, 0.602], [-12.511, 0.003, 3.01], [-12.511, 4.226, 3.01], [-8.341, 0.003, 3.01], [-8.341, 4.226, 3.01], [-4.17, 0.003, 3.01], [-4.17, 4.226, 3.01], [-2.085, 3.392, 4.214], [-2.085, 0.837, 4.214], [-10.426, 3.392, 4.214], [-10.426, 0.837, 4.214], [-6.256, 3.392, 4.214], [-6.256, 0.837, 4.214], [-10.427, 0.05, 6.604], [-10.421, 4.285, 6.546], [-6.168, 0.039, 6.664], [-6.165, 4.249, 6.597], [-2.174, 0.039, 6.665], [-2.166, 4.25, 6.598], [-8.311, 3.436, 7.635], [-12.53, 3.436, 7.635], [-8.327, 0.893, 7.773], [-12.525, 0.894, 7.774], [-4.166, 3.341, 7.9], [-4.171, 0.777, 8.152], [-8.402, 4.359, 9.974], [-12.419, 4.36, 9.972], [-8.466, 0.081, 10.16], [-12.372, 0.083, 10.161], [-4.158, 4.172, 10.294], [-4.18, 6.742, 10.66], [-10.41, 3.62, 11.317], [-1.876, 3.648, 11.392], [-6.434, 3.643, 11.395], [-10.417, 1.012, 11.541], [-6.696, 1.043, 11.647], [-1.627, 1.045, 11.651], [-4.155, 6.567, 13.309], [-4.159, 2.264, 13.349], [-1.008, 4.247, 13.82], [-7.306, 4.253, 13.822], [-10.417, 4.258, 13.812], [-10.42, 0.841, 13.824], [-1.13, 0.844, 13.85], [-7.192, 0.844, 13.852], [-4.168, 4.359, 13.958], [-8.848, 5.963, 15.143], [-11.987, 5.962, 15.144], [-8.85, 2.524, 15.167], [-11.985, 2.523, 15.168], [-2.566, 5.936, 15.222], [-5.757, 5.937, 15.224], [-5.744, 2.554, 15.225], [-2.581, 2.554, 15.225], [-4.159, 0.841, 16.37], [-10.416, 4.247, 16.377], [-1.016, 4.237, 16.411], [-7.305, 4.239, 16.412], [-10.416, 0.854, 16.406], [-1.036, 0.861, 16.429], [-7.286, 0.862, 16.43], [-4.16, 4.255, 16.464], [-5.728, 2.545, 17.749], [-2.595, 2.544, 17.748], [-11.975, 2.552, 17.72], [-8.857, 2.552, 17.718], [-5.725, 5.951, 17.751], [-2.598, 5.951, 17.75], [-11.975, 5.942, 17.716], [-8.857, 5.942, 17.716], [-7.297, 0.859, 19.041], [-4.164, 0.86, 19.035], [-1.029, 0.859, 19.039], [-10.418, 0.858, 19.023], [-7.297, 4.25, 19.04], [-4.164, 4.247, 19.048], [-1.028, 4.25, 19.039], [-10.418, 4.249, 19.02], [-5.729, 2.554, 20.316], [-2.594, 2.554, 20.311], [-11.977, 2.555, 20.307], [-8.854, 2.556, 20.3], [-5.728, 5.944, 20.313], [-2.594, 5.944, 20.31], [-11.977, 5.943, 20.3], [-8.856, 5.943, 20.301], [-7.289, 0.861, 21.642], [-4.163, 0.861, 21.638], [-1.032, 0.862, 21.638], [-10.414, 0.863, 21.633], [-7.289, 4.249, 21.638], [-4.163, 4.249, 21.644], [-1.032, 4.248, 21.634], [-10.415, 4.248, 21.629], [-8.85, 5.945, 22.903], [-5.728, 5.944, 22.922], [-2.606, 5.945, 22.906], [-11.982, 5.947, 22.9], [-8.849, 2.555, 22.905], [-5.728, 2.556, 22.926], [-2.607, 2.554, 22.909], [-11.982, 2.553, 22.92], [-7.284, 0.86, 24.222], [-4.167, 0.86, 24.222], [-1.035, 0.864, 24.206], [-10.414, 0.865, 24.204], [-7.285, 4.254, 24.217], [-4.166, 4.254, 24.22], [-1.028, 4.244, 24.197], [-10.422, 4.244, 24.195]]}, "structure_relaxed_in_r2scan": {"lattice_angstrom": [[0.0, 6.778, 0.0], [-12.511, 0.0, 0.0], [-1.553, 1.663, 41.915]], "species": ["Si", "Si", "Si", "Si", "Si", "Si", "Si", "Si", "W", "W", "W", "W", "W", "W", "W", "W", "Si", "Si", "Si", "Si", "Si", "Si", "Si", "S", "S", "S", "Cd", "Cd", "S", "Cd", "Cd", "S", "Cd", "Cd", "S", "S", "S", "Cd", "S", "S", "Cd", "Cd", "Cd", "S", "Cd", "S", "Cd", "S", "Cd", "S", "Cd", "S", "Cd", "S", "Cd", "S", "Cd", "S", "Cd", "S", "Cd", "S", "Cd", "S", "Cd", "S", "Cd", "S", "Cd", "S", "Cd", "S", "Cd", "S", "Cd", "S", "Cd", "S", "Cd", "S", "Cd", "S", "Cd", "S", "Cd", "S", "Cd", "S", "Cd", "S", "Cd", "Cd", "S", "S", "Cd", "S", "S", "S", "Cd", "Cd", "S", "Cd", "Cd", "Cd", "Cd", "S", "S", "S", "Si", "S", "Si", "Si", "Si", "Si", "Si", "Si", "Si", "W", "W", "W", "W", "W", "W", "W", "W", "Si", "Si", "Si", "Si", "Si", "Si", "Si", "Si", "Si", "Si", "Si", "Si", "Si", "Si", "Si", "Si", "W", "W", "W", "W", "W", "W", "W", "W", "Si", "Si", "Si", "Si", "Si", "Si", "Si", "Si", "Si", "Si", "Si", "Si", "Si", "Si", "Si", "Si", "W", "W", "W", "W", "W", "W", "W", "W", "Si", "Si", "Si", "Si", "Si", "Si", "Si", "Si"], "cartesian_positions_angstrom": [[-10.426, 4.277, -16.428], [-7.308, 0.899, -16.365], [-1.033, 0.899, -16.364], [-1.02, 4.281, -16.387], [-7.321, 4.28, -16.387], [-4.17, 4.253, -16.359], [-4.17, 0.877, -16.306], [-10.426, 0.872, -16.311], [-8.851, 2.605, -15.187], [-11.999, 2.606, -15.187], [-12.006, 5.971, -15.179], [-8.845, 5.971, -15.179], [-2.604, 5.912, -15.1], [-5.739, 5.914, -15.101], [-2.589, 2.597, -15.079], [-5.752, 2.596, -15.079], [-10.426, 4.559, -13.924], [-7.321, 0.879, -13.846], [-1.021, 0.879, -13.846], [-7.384, 4.273, -13.804], [-0.956, 4.273, -13.805], [-4.172, 4.232, -13.777], [-4.169, 0.931, -13.754], [-10.426, 2.512, -13.303], [-8.02, 4.368, -11.611], [-0.321, 4.368, -11.611], [-8.209, 0.248, -11.515], [-0.132, 0.248, -11.515], [-4.171, 4.387, -11.517], [-4.17, 0.281, -11.312], [-10.426, 3.386, -10.545], [-10.426, 0.809, -10.314], [-2.185, 3.428, -10.177], [-6.157, 3.428, -10.176], [-6.243, 0.924, -9.994], [-2.098, 0.923, -9.994], [-10.427, 4.196, -8.065], [-10.427, 6.761, -7.909], [-6.262, 4.261, -7.783], [-2.08, 4.26, -7.783], [-6.279, 6.801, -7.658], [-2.063, 6.8, -7.658], [-8.399, 3.414, -6.652], [-8.419, 0.857, -6.598], [-4.171, 3.413, -6.603], [-4.171, 0.877, -6.555], [-12.454, 3.414, -6.652], [-12.434, 0.857, -6.598], [-4.17, 0.003, -4.214], [-4.17, 4.226, -4.214], [-12.511, 0.003, -4.214], [-12.511, 4.226, -4.214], [-8.341, 0.003, -4.214], [-8.341, 4.226, -4.214], [-6.256, 3.392, -3.01], [-6.256, 0.837, -3.01], [-2.085, 3.392, -3.01], [-2.085, 0.837, -3.01], [-10.426, 3.392, -3.01], [-10.426, 0.837, -3.01], [-2.085, 0.003, -0.602], [-2.085, 4.226, -0.602], [-10.426, 0.003, -0.602], [-10.426, 4.226, -0.602], [-6.256, 0.003, -0.602], [-6.256, 4.226, -0.602], [-4.17, 3.392, 0.602], [-4.17, 0.837, 0.602], [-12.511, 3.392, 0.602], [-12.511, 0.837, 0.602], [-8.341, 3.392, 0.602], [-8.341, 0.837, 0.602], [-12.511, 0.003, 3.01], [-12.511, 4.226, 3.01], [-8.341, 0.003, 3.01], [-8.341, 4.226, 3.01], [-4.17, 0.003, 3.01], [-4.17, 4.226, 3.01], [-2.085, 3.392, 4.214], [-2.085, 0.837, 4.214], [-10.426, 3.392, 4.214], [-10.426, 0.837, 4.214], [-6.256, 3.392, 4.214], [-6.256, 0.837, 4.214], [-10.424, 0.044, 6.61], [-10.422, 4.289, 6.529], [-6.171, 0.036, 6.674], [-6.163, 4.255, 6.587], [-2.165, 0.036, 6.674], [-2.169, 4.255, 6.587], [-8.314, 3.429, 7.616], [-12.53, 3.429, 7.618], [-8.327, 0.896, 7.774], [-12.519, 0.896, 7.774], [-4.166, 3.357, 7.91], [-4.168, 0.794, 8.136], [-8.42, 4.368, 9.931], [-12.412, 4.368, 9.931], [-8.472, 0.082, 10.17], [-12.364, 0.083, 10.171], [-4.161, 4.194, 10.286], [-4.168, 6.778, 10.664], [-10.416, 3.681, 11.35], [-1.855, 3.747, 11.436], [-6.466, 3.747, 11.436], [-10.417, 1.018, 11.577], [-6.74, 1.094, 11.675], [-1.582, 1.095, 11.676], [-4.159, 6.519, 13.305], [-4.16, 2.348, 13.386], [-0.97, 4.249, 13.821], [-7.348, 4.25, 13.821], [-10.415, 4.284, 13.81], [-10.415, 0.838, 13.815], [-1.12, 0.863, 13.844], [-7.198, 0.862, 13.844], [-4.159, 4.383, 14.022], [-8.843, 5.965, 15.147], [-11.987, 5.965, 15.146], [-8.852, 2.503, 15.177], [-11.978, 2.505, 15.178], [-2.566, 5.942, 15.214], [-5.753, 5.942, 15.215], [-5.752, 2.567, 15.245], [-2.569, 2.566, 15.245], [-4.16, 0.843, 16.39], [-10.415, 4.24, 16.372], [-1.007, 4.23, 16.413], [-7.312, 4.231, 16.414], [-10.415, 0.841, 16.422], [-1.028, 0.853, 16.452], [-7.291, 0.852, 16.452], [-4.16, 4.267, 16.49], [-5.722, 2.544, 17.777], [-2.598, 2.544, 17.776], [-11.975, 2.552, 17.737], [-8.855, 2.552, 17.737], [-5.724, 5.949, 17.77], [-2.596, 5.948, 17.77], [-11.976, 5.93, 17.73], [-8.854, 5.93, 17.732], [-7.3, 0.852, 19.055], [-4.163, 0.852, 19.048], [-1.018, 0.854, 19.052], [-10.414, 0.849, 19.031], [-7.296, 4.246, 19.047], [-4.164, 4.237, 19.063], [-1.022, 4.247, 19.042], [-10.413, 4.244, 19.022], [-5.73, 2.545, 20.33], [-2.593, 2.547, 20.324], [-11.977, 2.547, 20.315], [-8.85, 2.546, 20.313], [-5.731, 5.936, 20.327], [-2.592, 5.935, 20.323], [-11.977, 5.935, 20.309], [-8.85, 5.934, 20.315], [-7.287, 0.853, 21.666], [-4.163, 0.852, 21.665], [-1.035, 0.856, 21.654], [-10.41, 0.855, 21.652], [-7.286, 4.241, 21.664], [-4.164, 4.24, 21.669], [-1.036, 4.238, 21.651], [-10.408, 4.238, 21.649], [-8.844, 5.93, 22.924], [-5.725, 5.936, 22.948], [-2.605, 5.933, 22.926], [-11.976, 5.944, 22.915], [-8.838, 2.544, 22.927], [-5.726, 2.546, 22.958], [-2.612, 2.542, 22.931], [-11.976, 2.554, 22.929], [-7.281, 0.848, 24.252], [-4.165, 0.849, 24.252], [-1.037, 0.864, 24.209], [-10.411, 0.864, 24.209], [-7.286, 4.232, 24.249], [-4.162, 4.233, 24.25], [-1.032, 4.231, 24.199], [-10.415, 4.232, 24.199]]}}, {"contact_face": "(110)", "contact_strains_percent": [6.3, 0.1], "area_angstrom2": 56.5, "formula": "Cd25S28Si37W19", "electron_barrier_eV": 0.49, "hole_barrier_eV": 1.68, "interface_energy_J_per_m2": 1.6, "rough_electron_barriers_at_the_semiconductors_upper_and_lower_faces_from_the_field_in_its_middle_eV": [0.19, 0.78], "k_mesh": [4, 4, 1], "largest_force_eV_per_angstrom": 0.041, "relaxation_settled": true, "thickest_mixed_layer_angstrom": 0.1, "contact_atoms": 56, "contact_atoms_over_3.6_angstrom_from_the_semiconductors": 38, "structure_from_the_learned_potential": {"lattice_angstrom": [[4.17, 6.778, 0.0], [-4.17, 6.778, 0.0], [-2.76, -0.035, 37.78]], "species": ["Si", "Si", "Si", "Si", "Si", "Si", "W", "W", "W", "Si", "W", "Si", "W", "Si", "W", "Si", "Si", "Si", "Si", "S", "Cd", "Cd", "S", "S", "S", "Cd", "Cd", "Cd", "Cd", "S", "S", "Cd", "S", "Cd", "S", "Cd", "S", "Cd", "S", "Cd", "S", "Cd", "S", "Cd", "S", "Cd", "S", "Cd", "S", "Cd", "S", "Cd", "S", "Cd", "S", "Cd", "S", "Cd", "S", "Cd", "S", "Cd", "S", "S", "Cd", "S", "Cd", "Cd", "S", "S", "W", "S", "S", "W", "Si", "Si", "Si", "Si", "W", "Si", "W", "Si", "W", "W", "W", "Si", "Si", "Si", "Si", "Si", "Si", "Si", "Si", "Si", "W", "W", "W", "Si", "Si", "Si", "Si", "Si", "Si", "W", "W", "W", "Si", "Si", "Si"], "cartesian_positions_angstrom": [[-0.678, 5.122, -16.486], [0.708, 7.359, -16.47], [3.486, 7.396, -16.471], [0.683, 11.9, -16.465], [-0.668, 9.629, -16.465], [0.704, 2.84, -16.464], [2.11, 5.114, -16.521], [-2.076, 7.38, -16.52], [2.08, 9.636, -16.51], [-1.64, 4.074, -14.33], [-0.01, 6.214, -14.323], [1.655, 3.944, -14.316], [0.028, 1.735, -14.291], [2.736, 6.283, -14.234], [0.004, 10.776, -14.256], [1.408, 8.502, -14.192], [-2.751, 6.345, -14.204], [-1.34, 8.434, -14.183], [-0.004, 3.871, -12.784], [0.011, 11.134, -11.722], [0.025, 0.457, -11.679], [-0.02, 6.866, -11.588], [-0.013, 4.242, -10.702], [2.056, 7.605, -10.264], [-2.049, 7.629, -10.219], [-1.779, 10.139, -10.194], [1.771, 10.108, -10.184], [2.108, 6.79, -7.846], [-2.11, 6.783, -7.821], [-2.147, 4.221, -7.802], [2.143, 4.231, -7.803], [0.0, 3.426, -6.655], [-0.005, 0.865, -6.615], [-0.005, 10.115, -6.568], [0.004, 7.568, -6.63], [0.0, 0.003, -4.214], [0.0, 11.004, -4.214], [0.0, 6.781, -4.214], [0.0, 4.226, -4.214], [2.085, 3.392, -3.01], [-2.085, 7.615, -3.01], [-2.085, 3.392, -3.01], [2.085, 7.615, -3.01], [-2.085, 6.781, -0.602], [-2.085, 4.226, -0.602], [2.085, 6.781, -0.602], [2.085, 4.226, -0.602], [0.0, 10.169, 0.602], [0.0, 7.615, 0.602], [0.0, 3.392, 0.602], [0.0, 0.837, 0.602], [0.0, 6.781, 3.01], [0.0, 4.226, 3.01], [0.0, 0.003, 3.01], [0.0, 11.004, 3.01], [-2.085, 3.392, 4.214], [2.085, 7.615, 4.214], [2.085, 3.392, 4.214], [-2.085, 7.615, 4.214], [2.182, 6.772, 6.619], [2.065, 4.234, 6.642], [-2.064, 6.759, 6.575], [-2.134, 4.202, 6.627], [0.071, 1.065, 7.672], [-0.016, 9.983, 7.66], [0.037, 7.393, 7.885], [-0.038, 3.676, 8.056], [-3.672, 6.925, 9.896], [-1.698, 5.223, 9.912], [-1.006, 9.469, 10.026], [-0.328, 7.227, 10.388], [1.031, 5.116, 10.405], [2.085, 8.32, 10.483], [-0.717, 5.013, 12.239], [2.282, 5.06, 12.251], [2.028, 9.654, 12.261], [-2.133, 7.401, 12.282], [0.674, 11.856, 12.337], [-0.713, 9.626, 12.394], [0.667, 2.808, 12.388], [3.511, 7.318, 12.42], [0.877, 7.262, 12.47], [1.411, 3.965, 14.56], [1.407, 8.486, 14.554], [-2.722, 6.212, 14.564], [-0.02, 6.162, 14.535], [-1.374, 8.475, 14.55], [-1.35, 3.962, 14.542], [0.02, 1.671, 14.56], [0.022, 10.729, 14.574], [2.821, 6.221, 14.576], [0.726, 7.356, 16.793], [0.738, 2.842, 16.797], [0.736, 11.88, 16.802], [-0.669, 5.082, 16.796], [3.502, 7.347, 16.798], [-0.67, 9.604, 16.802], [2.108, 9.592, 16.809], [2.11, 5.069, 16.809], [-2.062, 7.332, 16.803], [-1.356, 8.483, 19.044], [-1.357, 3.965, 19.05], [2.815, 6.226, 19.048], [-2.751, 6.213, 19.04], [1.412, 8.472, 19.041], [1.418, 3.953, 19.046], [0.026, 10.719, 19.05], [0.029, 6.203, 19.04], [0.03, 1.685, 19.049]]}, "structure_relaxed_in_r2scan": {"lattice_angstrom": [[4.17, 6.778, 0.0], [-4.17, 6.778, 0.0], [-2.737, 0.024, 37.837]], "species": ["Si", "Si", "Si", "Si", "Si", "Si", "W", "W", "W", "Si", "W", "Si", "W", "Si", "W", "Si", "Si", "Si", "Si", "S", "Cd", "Cd", "S", "S", "S", "Cd", "Cd", "Cd", "Cd", "S", "S", "Cd", "S", "Cd", "S", "Cd", "S", "Cd", "S", "Cd", "S", "Cd", "S", "Cd", "S", "Cd", "S", "Cd", "S", "Cd", "S", "Cd", "S", "Cd", "S", "Cd", "S", "Cd", "S", "Cd", "S", "Cd", "S", "S", "Cd", "S", "Cd", "Cd", "S", "S", "W", "S", "S", "W", "Si", "Si", "Si", "Si", "W", "Si", "W", "Si", "W", "W", "W", "Si", "Si", "Si", "Si", "Si", "Si", "Si", "Si", "Si", "W", "W", "W", "Si", "Si", "Si", "Si", "Si", "Si", "W", "W", "W", "Si", "Si", "Si"], "cartesian_positions_angstrom": [[-0.682, 5.065, -16.514], [0.703, 7.302, -16.499], [3.488, 7.336, -16.493], [0.678, 11.838, -16.502], [-0.672, 9.561, -16.502], [0.701, 2.779, -16.499], [2.096, 5.055, -16.568], [-2.078, 7.317, -16.559], [2.098, 9.571, -16.557], [-1.62, 4.019, -14.366], [-0.02, 6.157, -14.348], [1.629, 3.867, -14.36], [0.05, 1.693, -14.303], [2.796, 6.216, -14.281], [0.008, 10.721, -14.316], [1.345, 8.451, -14.222], [-2.8, 6.276, -14.255], [-1.314, 8.371, -14.216], [-0.001, 3.876, -12.797], [0.009, 11.193, -11.705], [0.036, 0.502, -11.662], [-0.036, 6.879, -11.605], [-0.005, 4.268, -10.713], [2.04, 7.642, -10.261], [-2.031, 7.68, -10.2], [-1.77, 10.192, -10.175], [1.775, 10.149, -10.19], [2.101, 6.82, -7.857], [-2.107, 6.799, -7.826], [-2.147, 4.246, -7.794], [2.143, 4.267, -7.782], [-0.001, 3.431, -6.662], [-0.006, 0.88, -6.612], [-0.003, 10.127, -6.572], [0.001, 7.589, -6.619], [0.0, 0.003, -4.214], [0.0, 11.004, -4.214], [0.0, 6.781, -4.214], [0.0, 4.226, -4.214], [2.085, 3.392, -3.01], [-2.085, 7.615, -3.01], [-2.085, 3.392, -3.01], [2.085, 7.615, -3.01], [-2.085, 6.781, -0.602], [-2.085, 4.226, -0.602], [2.085, 6.781, -0.602], [2.085, 4.226, -0.602], [0.0, 10.169, 0.602], [0.0, 7.615, 0.602], [0.0, 3.392, 0.602], [0.0, 0.837, 0.602], [0.0, 6.781, 3.01], [0.0, 4.226, 3.01], [0.0, 0.003, 3.01], [0.0, 11.004, 3.01], [-2.085, 3.392, 4.214], [2.085, 7.615, 4.214], [2.085, 3.392, 4.214], [-2.085, 7.615, 4.214], [2.172, 6.77, 6.626], [2.017, 4.233, 6.639], [-2.106, 6.752, 6.577], [-2.165, 4.198, 6.623], [0.054, 1.069, 7.69], [-0.062, 9.98, 7.637], [0.006, 7.407, 7.854], [-0.081, 3.698, 8.112], [-3.633, 6.883, 9.908], [-1.684, 5.179, 9.954], [-1.001, 9.476, 10.045], [-0.349, 7.244, 10.392], [1.084, 5.15, 10.324], [2.127, 8.352, 10.482], [-0.576, 5.022, 12.229], [2.26, 5.064, 12.236], [2.098, 9.67, 12.259], [-2.133, 7.424, 12.228], [0.63, 11.859, 12.326], [-0.715, 9.627, 12.408], [0.691, 2.79, 12.405], [3.521, 7.319, 12.439], [0.889, 7.233, 12.475], [1.44, 3.952, 14.583], [1.432, 8.493, 14.552], [-2.693, 6.204, 14.526], [0.01, 6.172, 14.532], [-1.357, 8.469, 14.541], [-1.308, 3.96, 14.541], [0.048, 1.67, 14.566], [0.044, 10.727, 14.566], [2.849, 6.218, 14.581], [0.751, 7.356, 16.796], [0.757, 2.835, 16.808], [0.756, 11.872, 16.804], [-0.651, 5.079, 16.805], [3.526, 7.337, 16.803], [-0.641, 9.594, 16.807], [2.128, 9.588, 16.817], [2.129, 5.06, 16.824], [-2.035, 7.316, 16.801], [-1.341, 8.476, 19.055], [-1.336, 3.962, 19.067], [2.842, 6.22, 19.07], [-2.734, 6.211, 19.041], [1.446, 8.466, 19.042], [1.444, 3.948, 19.051], [0.05, 10.714, 19.066], [0.056, 6.201, 19.055], [0.046, 1.68, 19.064]]}}, {"contact_face": "(103)", "contact_strains_percent": [5.5, 0.9], "area_angstrom2": 84.8, "formula": "Cd40S47Si56W28", "electron_barrier_eV": -0.17, "hole_barrier_eV": 2.34, "interface_energy_J_per_m2": 1.81, "rough_electron_barriers_at_the_semiconductors_upper_and_lower_faces_from_the_field_in_its_middle_eV": [-0.02, -0.33], "depth_of_the_deepest_atom_whose_bonding_differs_from_the_bulks_angstrom": 4.0, "k_mesh": [4, 2, 1], "largest_force_eV_per_angstrom": 0.118, "relaxation_settled": true, "thickest_mixed_layer_angstrom": 0.0, "contact_atoms": 84, "contact_atoms_over_3.6_angstrom_from_the_semiconductors": 52, "structure_from_the_learned_potential": {"lattice_angstrom": [[0.0, 6.778, 0.0], [-12.511, 0.0, 0.0], [2.477, 0.232, 39.795]], "species": ["Si", "Si", "Si", "Si", "Si", "Si", "Si", "W", "W", "Si", "W", "W", "Si", "Si", "Si", "Si", "W", "Si", "Si", "W", "W", "Si", "W", "Si", "S", "S", "S", "S", "Cd", "Cd", "Cd", "S", "Cd", "Cd", "S", "Cd", "S", "S", "S", "S", "Cd", "Cd", "Cd", "S", "S", "Cd", "Cd", "S", "S", "Cd", "Cd", "S", "Cd", "S", "Cd", "S", "Cd", "S", "Cd", "S", "Cd", "S", "Cd", "S", "Cd", "S", "Cd", "S", "Cd", "S", "Cd", "S", "Cd", "S", "Cd", "S", "Cd", "S", "Cd", "S", "Cd", "S", "Cd", "S", "Cd", "S", "Cd", "S", "Cd", "S", "Cd", "S", "Cd", "S", "Cd", "S", "Cd", "S", "Cd", "Cd", "Cd", "S", "S", "S", "Cd", "S", "S", "S", "S", "S", "S", "Si", "W", "W", "Si", "Si", "W", "W", "Si", "Si", "Si", "Si", "Si", "W", "W", "W", "W", "Si", "Si", "Si", "Si", "Si", "Si", "Si", "Si", "Si", "Si", "Si", "Si", "W", "W", "W", "W", "Si", "Si", "Si", "Si", "Si", "Si", "Si", "Si", "W", "W", "W", "W", "Si", "Si", "Si", "Si", "Si", "Si", "Si", "Si", "W", "W", "W", "W", "Si", "Si", "Si", "Si"], "cartesian_positions_angstrom": [[-4.062, 3.699, -17.937], [-10.342, 2.006, -17.934], [-10.344, 5.39, -17.931], [-4.08, 0.311, -17.876], [-2.036, 1.976, -17.875], [-2.027, 5.42, -17.868], [-8.28, 0.297, -17.841], [-12.425, 3.7, -17.843], [-12.452, 0.302, -17.837], [-8.244, 3.692, -17.758], [-6.174, 5.392, -17.778], [-6.175, 2.002, -17.772], [-10.622, 3.694, -16.062], [-10.736, 0.3, -16.028], [-4.34, 5.318, -15.993], [-4.356, 2.089, -15.977], [-2.427, 3.693, -15.973], [-0.494, 2.009, -15.947], [-6.633, 0.301, -15.92], [-8.814, 5.443, -15.919], [-8.815, 1.926, -15.906], [-0.519, 5.376, -15.884], [-2.474, 0.315, -15.882], [-6.577, 3.706, -15.738], [-4.714, 0.302, -14.493], [-11.089, 2.021, -14.48], [-11.09, 5.439, -14.471], [-7.921, 0.272, -14.135], [-4.175, 3.746, -13.707], [-8.232, 3.593, -13.644], [-1.295, 3.223, -13.417], [-1.819, 0.539, -13.361], [-3.781, 0.063, -11.558], [-0.113, 6.666, -11.525], [-0.115, 4.115, -11.389], [-8.221, 6.713, -11.402], [-4.194, 4.278, -11.306], [-8.348, 4.151, -11.302], [-10.431, 0.704, -10.441], [-6.061, 0.768, -10.411], [-10.535, 3.246, -10.246], [-6.236, 3.286, -10.128], [-2.121, 3.377, -10.007], [-1.968, 0.857, -9.977], [-10.433, 4.168, -7.888], [-6.236, -0.01, -7.921], [-10.405, -0.045, -7.929], [-6.288, 4.208, -7.802], [-2.101, 4.227, -7.664], [-2.068, 6.766, -7.619], [-8.378, 3.352, -6.595], [-8.331, 0.79, -6.702], [-4.223, 3.369, -6.571], [-4.226, 0.826, -6.619], [-12.475, 3.367, -6.584], [-12.411, 0.818, -6.621], [-4.17, 0.003, -4.214], [-4.17, 4.226, -4.214], [-12.511, 0.003, -4.214], [-12.511, 4.226, -4.214], [-8.341, 0.003, -4.214], [-8.341, 4.226, -4.214], [-6.256, 3.392, -3.01], [-6.256, 0.837, -3.01], [-2.085, 3.392, -3.01], [-2.085, 0.837, -3.01], [-10.426, 3.392, -3.01], [-10.426, 0.837, -3.01], [-2.085, 0.003, -0.602], [-2.085, 4.226, -0.602], [-10.426, 0.003, -0.602], [-10.426, 4.226, -0.602], [-6.256, 0.003, -0.602], [-6.256, 4.226, -0.602], [-4.17, 3.392, 0.602], [-4.17, 0.837, 0.602], [-12.511, 3.392, 0.602], [-12.511, 0.837, 0.602], [-8.341, 3.392, 0.602], [-8.341, 0.837, 0.602], [-12.511, 0.003, 3.01], [-12.511, 4.226, 3.01], [-8.341, 0.003, 3.01], [-8.341, 4.226, 3.01], [-4.17, 0.003, 3.01], [-4.17, 4.226, 3.01], [-2.085, 3.392, 4.214], [-2.085, 0.837, 4.214], [-10.426, 3.392, 4.214], [-10.426, 0.837, 4.214], [-6.256, 3.392, 4.214], [-6.256, 0.837, 4.214], [-10.557, -0.012, 6.602], [-10.421, 4.198, 6.671], [-6.068, 0.014, 6.578], [-6.232, 4.219, 6.643], [-2.152, 0.048, 6.65], [-2.128, 4.217, 6.648], [-0.04, 3.061, 7.368], [-4.18, 3.111, 7.598], [-8.311, 3.293, 7.674], [-8.301, 0.774, 7.67], [-12.558, 0.685, 7.865], [-4.17, 0.697, 8.022], [-7.529, 0.48, 9.965], [-4.569, 3.94, 10.342], [-10.795, 5.622, 10.39], [-10.791, 2.251, 10.398], [-7.861, 3.887, 10.53], [-1.546, 5.659, 10.585], [-1.546, 2.274, 10.586], [-5.592, 0.54, 11.832], [-9.855, 0.547, 12.03], [-9.868, 3.934, 12.046], [-12.128, 5.619, 12.04], [-12.133, 2.24, 12.045], [-3.646, 5.584, 12.082], [-3.645, 2.277, 12.082], [-5.804, 3.922, 12.073], [-7.989, 2.172, 12.102], [-7.999, 5.684, 12.119], [-1.757, 3.939, 12.148], [-1.854, 0.542, 12.151], [-12.494, 0.543, 13.87], [-12.494, 3.933, 13.892], [-6.234, 5.626, 13.918], [-6.235, 2.234, 13.919], [-10.393, 2.244, 13.953], [-10.395, 5.627, 13.954], [-4.178, 0.544, 13.953], [-4.149, 3.933, 13.973], [-8.305, 3.926, 14.014], [-8.32, 0.543, 14.045], [-2.109, 2.233, 14.06], [-2.109, 5.639, 14.06], [-6.641, 0.542, 15.952], [-0.394, 2.24, 15.95], [-6.64, 3.932, 15.949], [-0.395, 5.626, 15.95], [-2.461, 0.544, 15.984], [-8.721, 2.238, 15.976], [-2.464, 3.932, 15.981], [-8.72, 5.624, 15.976], [-10.8, 0.543, 15.964], [-4.554, 2.236, 15.984], [-10.792, 3.932, 15.967], [-4.554, 5.626, 15.985], [-9.15, 0.543, 17.945], [-2.905, 2.237, 17.96], [-9.148, 3.931, 17.95], [-2.904, 5.627, 17.96], [-4.967, 0.541, 17.967], [-11.227, 2.236, 17.94], [-4.965, 3.929, 17.968], [-11.227, 5.625, 17.94], [-0.786, 0.542, 17.957], [-7.036, 2.238, 17.965], [-0.784, 3.932, 17.961], [-7.036, 5.622, 17.965], [-11.643, 0.54, 19.915], [-5.393, 2.24, 19.959], [-11.643, 3.931, 19.928], [-5.392, 5.617, 19.956], [-7.468, 0.54, 19.938], [-1.22, 2.228, 19.932], [-7.463, 3.928, 19.937], [-1.219, 5.631, 19.932], [-3.292, 0.541, 19.978], [-9.553, 2.236, 19.956], [-3.291, 3.929, 19.978], [-9.55, 5.623, 19.955]]}, "structure_relaxed_in_r2scan": {"lattice_angstrom": [[0.0, 6.778, 0.0], [-12.511, 0.0, 0.0], [2.416, 0.238, 39.815]], "species": ["Si", "Si", "Si", "Si", "Si", "Si", "Si", "W", "W", "Si", "W", "W", "Si", "Si", "Si", "Si", "W", "Si", "Si", "W", "W", "Si", "W", "Si", "S", "S", "S", "S", "Cd", "Cd", "Cd", "S", "Cd", "Cd", "S", "Cd", "S", "S", "S", "S", "Cd", "Cd", "Cd", "S", "S", "Cd", "Cd", "S", "S", "Cd", "Cd", "S", "Cd", "S", "Cd", "S", "Cd", "S", "Cd", "S", "Cd", "S", "Cd", "S", "Cd", "S", "Cd", "S", "Cd", "S", "Cd", "S", "Cd", "S", "Cd", "S", "Cd", "S", "Cd", "S", "Cd", "S", "Cd", "S", "Cd", "S", "Cd", "S", "Cd", "S", "Cd", "S", "Cd", "S", "Cd", "S", "Cd", "S", "Cd", "Cd", "Cd", "S", "S", "S", "Cd", "S", "S", "S", "S", "S", "S", "Si", "W", "W", "Si", "Si", "W", "W", "Si", "Si", "Si", "Si", "Si", "W", "W", "W", "W", "Si", "Si", "Si", "Si", "Si", "Si", "Si", "Si", "Si", "Si", "Si", "Si", "W", "W", "W", "W", "Si", "Si", "Si", "Si", "Si", "Si", "Si", "Si", "W", "W", "W", "W", "Si", "Si", "Si", "Si", "Si", "Si", "Si", "Si", "W", "W", "W", "W", "Si", "Si", "Si", "Si"], "cartesian_positions_angstrom": [[-4.06, 3.694, -17.9], [-10.361, 1.999, -17.924], [-10.364, 5.391, -17.925], [-4.1, 0.306, -17.84], [-2.059, 1.971, -17.842], [-2.057, 5.422, -17.83], [-8.282, 0.293, -17.831], [-12.437, 3.7, -17.834], [-12.436, 0.3, -17.829], [-8.268, 3.684, -17.753], [-6.166, 5.419, -17.772], [-6.173, 2.011, -17.739], [-10.656, 3.689, -16.068], [-10.764, 0.299, -16.025], [-4.392, 5.281, -15.912], [-4.388, 2.089, -15.898], [-2.416, 3.683, -15.949], [-0.487, 2.02, -15.927], [-6.6, 0.312, -15.916], [-8.826, 5.428, -15.908], [-8.841, 1.909, -15.884], [-0.502, 5.358, -15.883], [-2.445, 0.317, -15.86], [-6.549, 3.731, -15.743], [-4.6, 0.271, -14.475], [-11.088, 2.063, -14.427], [-11.08, 5.463, -14.423], [-7.916, 0.262, -14.142], [-4.306, 3.662, -13.734], [-8.166, 3.619, -13.7], [-1.355, 3.315, -13.397], [-1.746, 0.539, -13.371], [-3.736, 0.052, -11.651], [-0.089, 6.694, -11.537], [-0.113, 4.142, -11.34], [-8.193, 6.714, -11.399], [-4.213, 4.284, -11.326], [-8.345, 4.152, -11.336], [-10.408, 0.713, -10.426], [-6.038, 0.783, -10.412], [-10.528, 3.254, -10.266], [-6.234, 3.303, -10.146], [-2.154, 3.387, -10.032], [-1.977, 0.868, -9.985], [-10.43, 4.173, -7.884], [-6.226, -0.004, -7.951], [-10.409, -0.042, -7.938], [-6.292, 4.216, -7.799], [-2.11, 4.234, -7.668], [-2.075, 6.772, -7.65], [-8.378, 3.348, -6.606], [-8.326, 0.79, -6.696], [-4.225, 3.369, -6.585], [-4.227, 0.829, -6.608], [-12.483, 3.367, -6.604], [-12.418, 0.819, -6.614], [-4.17, 0.003, -4.214], [-4.17, 4.226, -4.214], [-12.511, 0.003, -4.214], [-12.511, 4.226, -4.214], [-8.341, 0.003, -4.214], [-8.341, 4.226, -4.214], [-6.256, 3.392, -3.01], [-6.256, 0.837, -3.01], [-2.085, 3.392, -3.01], [-2.085, 0.837, -3.01], [-10.426, 3.392, -3.01], [-10.426, 0.837, -3.01], [-2.085, 0.003, -0.602], [-2.085, 4.226, -0.602], [-10.426, 0.003, -0.602], [-10.426, 4.226, -0.602], [-6.256, 0.003, -0.602], [-6.256, 4.226, -0.602], [-4.17, 3.392, 0.602], [-4.17, 0.837, 0.602], [-12.511, 3.392, 0.602], [-12.511, 0.837, 0.602], [-8.341, 3.392, 0.602], [-8.341, 0.837, 0.602], [-12.511, 0.003, 3.01], [-12.511, 4.226, 3.01], [-8.341, 0.003, 3.01], [-8.341, 4.226, 3.01], [-4.17, 0.003, 3.01], [-4.17, 4.226, 3.01], [-2.085, 3.392, 4.214], [-2.085, 0.837, 4.214], [-10.426, 3.392, 4.214], [-10.426, 0.837, 4.214], [-6.256, 3.392, 4.214], [-6.256, 0.837, 4.214], [-10.485, -0.002, 6.635], [-10.41, 4.206, 6.647], [-6.042, 0.002, 6.596], [-6.237, 4.217, 6.623], [-2.12, 0.035, 6.671], [-2.13, 4.211, 6.641], [-0.026, 3.086, 7.387], [-4.196, 3.117, 7.642], [-8.318, 3.316, 7.738], [-8.247, 0.786, 7.662], [-12.519, 0.699, 7.839], [-4.136, 0.691, 8.024], [-7.56, 0.488, 10.012], [-4.602, 3.946, 10.33], [-10.805, 5.619, 10.414], [-10.795, 2.249, 10.405], [-7.966, 3.899, 10.443], [-1.587, 5.668, 10.538], [-1.588, 2.254, 10.539], [-5.541, 0.55, 11.778], [-9.839, 0.549, 12.021], [-9.872, 3.925, 12.049], [-12.158, 5.64, 12.03], [-12.143, 2.234, 12.034], [-3.626, 5.571, 12.093], [-3.627, 2.305, 12.093], [-5.767, 3.93, 12.112], [-7.966, 2.217, 12.091], [-7.983, 5.647, 12.116], [-1.728, 3.941, 12.109], [-1.854, 0.548, 12.169], [-12.478, 0.549, 13.87], [-12.491, 3.938, 13.879], [-6.23, 5.63, 13.901], [-6.231, 2.234, 13.903], [-10.37, 2.23, 13.951], [-10.372, 5.64, 13.948], [-4.147, 0.546, 13.926], [-4.095, 3.936, 13.98], [-8.296, 3.926, 14.013], [-8.28, 0.547, 14.012], [-2.088, 2.249, 14.058], [-2.089, 5.626, 14.058], [-6.653, 0.545, 15.96], [-0.422, 2.24, 15.971], [-6.649, 3.935, 15.941], [-0.422, 5.629, 15.969], [-2.47, 0.547, 15.993], [-8.73, 2.239, 15.983], [-2.48, 3.934, 16.001], [-8.73, 5.63, 15.982], [-10.8, 0.545, 15.982], [-4.564, 2.228, 15.997], [-10.799, 3.934, 15.977], [-4.563, 5.64, 15.999], [-9.17, 0.544, 17.953], [-2.934, 2.237, 17.979], [-9.165, 3.933, 17.952], [-2.933, 5.634, 17.979], [-4.988, 0.548, 17.988], [-11.249, 2.239, 17.952], [-4.989, 3.931, 17.975], [-11.246, 5.629, 17.948], [-0.812, 0.544, 17.986], [-7.053, 2.244, 17.977], [-0.81, 3.935, 17.993], [-7.054, 5.623, 17.977], [-11.694, 0.543, 19.942], [-5.424, 2.249, 19.973], [-11.698, 3.936, 19.943], [-5.426, 5.617, 19.971], [-7.497, 0.548, 19.956], [-1.268, 2.233, 19.963], [-7.497, 3.931, 19.947], [-1.263, 5.63, 19.959], [-3.337, 0.544, 20.01], [-9.584, 2.239, 19.973], [-3.326, 3.938, 20.011], [-9.584, 5.626, 19.971]]}}], "notes_on_the_results": {"notes": ["in cells 1, 3 and 4 the two interfaces together are rich in the semiconductor's anions, as the search could choose among a face's endings and add atoms; a real contact with fewer to draw on could have another barrier", "at electron barriers under 0.18 eV the Fermi level is inside r²SCAN's own conduction band, whose electrons may hold the barrier up", "the search could add or remove atoms at the chemical potentials given, as if from a reservoir, and the interface energy includes what that gained; had the two crystals been their only source, with pure elements left over, the same cells would give 2.01 J/m², or less if those elements reacted in turn", "the calculated gap is 0.2 to 0.4 eV narrower than the measured one"]}, "run_times": ["structure search with the learned potential PET-MAD, 6 runs (109 to 181 atoms): 509 to 1,382 s each on 16 vCPUs (AMD EPYC, Intel Xeon).", "r²SCAN relaxation in our DFT code, 4 runs (109 to 181 atoms): 82 to 292 s each on 16 vCPUs (AMD EPYC).", "r²SCAN single point in our DFT code (125 atoms): 669 s on 16 vCPUs (AMD EPYC).", "r²SCAN single point in our DFT code, 3 runs (109 to 181 atoms): 150 to 250 s each on 16 vCPUs (AMD EPYC)."]}